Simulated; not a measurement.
{"formula": "Mg4Ag4Zn3", "space_group": "I4/mmm", "property": "Bader charges", "method": {"name": "r²SCAN, with Bader's analysis of the density", "program": "our DFT code", "known_error": "In our tests on over 100 crystals, our DFT code's and VASP's mean charges of an element differed by 0.01 e in the median, and by about 0.3 e at most, in perchlorates, where our DFT code's match a calculation with all the electrons."}, "notes": ["Sites are numbered by element in the order of the structure's list, and are given only where an element's atoms differ by 0.05 e or more.", "A Bader charge is not an oxidation state: in a salt it's usually smaller, and in an alloy it also counts how the atoms share the space.", "Our own script averages the atoms' charges, and gives any maximum of the density on a bond between two like atoms of a non-metal or metalloid to those atoms.", "Electrons between the atoms, as in an electride, count as an atom's unless the density has a maximum there."], "values": {"mean_charges_e": {"Mg": 1.56, "Ag": -0.95, "Zn": -0.81}, "charges_of_unlike_sites_e": {"Ag1": -1.02, "Ag2": -0.88, "Zn1": -1.49, "Zn2": -0.47}, "mean_basin_volumes_Å3": {"Mg": 6.2, "Ag": 24.0, "Zn": 22.5}}, "structure": {"cell": {"a": 3.347, "c": 33.645}, "sites": [["Mg", "4e", 0, 0, 0.1822], ["Mg", "4e", 0, 0, 0.4532], ["Ag", "4e", 0, 0, 0.0945], ["Ag", "4e", 0, 0, 0.2739], ["Zn", "2a", 0, 0, 0], ["Zn", "4e", 0, 0, 0.3646]], "relaxed_in": "r²SCAN", "starting_structure": "a calculated one from the Alexandria database"}, "ground_state": {"method": "r²SCAN", "program": "our DFT code", "energy_above_hull_meV_per_atom": 57, "magnetic_order": "none"}, "notes_on_the_results": {"notes": ["The remaining notes are on the crystal's structure and ground state.", "The crystal's relaxation began in space group Immm with 11 atoms in the primitive cell, and ended within 0.03 Å of the higher symmetry of space group I4/mmm."]}, "run_times": {"this_property": ["Our DFT code, r²SCAN single point with Bader charges (11 atoms, 484 k-points): 53 s on 4 vCPUs (AMD EPYC)."]}}